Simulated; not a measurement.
{"formula": "Na3Y2RhO6", "space_group": "C2/m", "property": "band gap", "method": {"name": "HSE06, without phonons or spin–orbit coupling, but for the values that name the coupling", "program": "dft", "known_error": "In our tests on 13 compounds of Ru, Rh or Os without moments, to which it gave under 2.3 eV, HSE06's gap was always wider than the measured one, by 0.35 eV on average."}, "notes": ["If this gap lies between the filled and the empty d levels of Rh, excitations within that shell can absorb light far below it.", "HSE06's band edges were sought on its k-mesh, at points where the ground state's bands lie at or near their edges, and where its own levels pointed to a narrower gap. So a place that symmetry doesn't fix is usually taken from those bands, and is only rough.", "Coordinates of k are in the reciprocal axes of the conventional cell."], "values": {"band_gap_eV": 3.72, "gap_type": "indirect", "valence_top_at": "zone-boundary point k = (0, 1, 0)", "conduction_bottom_at": "near k = (0.25, 1, 0.29)", "least_direct_gap_eV": 3.76, "least_direct_gap_at": "zone-boundary point k = (0, 1, 0.5)", "band_gap_with_spin_orbit_eV": 3.7}, "structure": {"cell": {"a": 5.646, "b": 9.775, "c": 5.8, "beta": 108.47}, "sites": [["Na", "2a", 0, 0, 0], ["Na", "4g", 0, 0.3446, 0], ["Y", "4h", 0, 0.1674, 0.5], ["Rh", "2d", 0, 0.5, 0.5], ["O", "4i", 0.2527, 0, 0.7123], ["O", "8j", 0.2288, 0.3423, 0.7162]], "relaxed_in": "r²SCAN", "starting_structure": "a calculated one from the Alexandria database"}, "ground_state": {"method": "r²SCAN", "program": "dft", "energy_above_hull_meV_per_atom": 49, "band_gap_eV": 2.19, "magnetic_order": "none"}, "notes_on_the_results": {"notes": ["The gap with spin–orbit coupling is HSE06's, less the 0.02 eV that the coupling takes from the gap in r²SCAN on this structure."]}, "run_times": {"this_property": ["HSE06 single point with band energies (12 atoms, 63 k-points, bands at 11 k-points): 22 s on 16 vCPUs (Intel Xeon).", "r²SCAN+SOC single point with band energies (12 atoms, 63 k-points, with a search for the band edges over many further k-points): 26 s on 16 vCPUs (Intel Xeon).", "Together these used 13 vCPU-minutes.", "Of these, the runs added for a study of the band edges with spin–orbit coupling (methods run: r²SCAN+SOC) used 6.9 vCPU-minutes.", "A calculation may also rest on runs that weren't added for it."]}}